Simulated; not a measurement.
{"material": "amorphous Ca₀.₆Si₀.₄O₁.₄ on monolayer WSe₂", "family": "amorphous insulators on monolayer channels", "design": {"channel": "WSe2", "host": "Ca", "guest": "Si", "share": 0.4, "nitrogen": 0}, "what": "one periodic stack of amorphous Ca₀.₆Si₀.₄O₁.₄ and monolayer WSe₂, with two interfaces", "formula": "Ca33W12H8O81Se24Si22", "method": "A stack is periodic, with one perfect trigonal prismatic sheet of 12 formula units between the two faces of a film of the insulator. The film was melted and quenched alone by the learned potential PET-MAD, with every mass set to 25 u, and four hydrogens on each face, which extra anions balance (two H₂O in an oxide). Restraints kept it within 21 Å, the anions apart, and each hydrogen on an anion near its face. That potential, with D3's dispersion, laid the sheet on the film and set the stack's height. Then r²SCAN+rVV10 relaxed its atoms for up to about eight steps at Γ, and r²SCAN at one other k-point lined up the sheet and the film's middle by the potentials at their atoms. The insulator's edges are medians over 6 cells of the glass alone, which PET-MAD quenched and r²SCAN relaxed. They are from PBE0 with 1/ε∞ of exact exchange, in one snapshot of PET-MAD's zero-point and 300 K vibrations. The sheet is cut from the 2H crystal, as r²SCAN+rVV10 relaxes that. Its edges are the free sheet's in HSE06, each moved as spin–orbit coupling moves r²SCAN's. The code is our DFT code, but for the crystal, the spin–orbit shifts and the glass's ε∞, which are VASP's.", "check_against_measurements": {"summary": "This method failed its check, against 20 barriers for holes by photoemission on MoS₂ and WS₂ of one or more layers. A change of insulator was 1.31 eV off (root mean square), where 0.5 was allowed and predicting no change gives 1.28. The values were 1.0 eV off, and the worst, one each of TiO₂ and ZnO, 2.5 eV. Three changes of channel on silica were 0.95 eV off, against 0.57. Six conduction edges by internal photoemission were from 0.4 eV too low to 1.4 eV too high. These figures are from before hydrogen was tethered to the anions in the melt. The channel's gap, which the barrier for electrons subtracts, is unchecked, as are the density, the permittivity and the bonds.", "properties": {}}, "caveats": ["The barriers rest on the dipoles of the film's faces, which the potential and the assumed amount of hydrogen set, and the standard errors leave that out. The potential feels no long-range field, and nothing keeps a film unpolarised. So a stack's barriers are for the film's middle, between faces whose own can differ by 2 eV. An insulator that is grown on a sheet may meet it quite differently, and its screening of the sheet's gap isn't included.", "A stack has a gap if r²SCAN gives it over 0.3 eV at its one k-point. The others are averaged in, and the mean is unsound if they are the majority.", "By our own rule, a cell is partly crystallised if its cations' strongest Bragg peak is over half a perfect crystal's. Glassy ones have 0.15 to 0.4 of it, and some lie between.", "The hybrid's gaps of these glasses can miss those of real films by about 2 eV either way. Silica's is 9.9 eV against a measured 8.9 (Afanas'ev and Stesmans, 2000).", "The quick quench leaves defects in some films, such as molecules of water, or silicon with under four anions."], "this_stack": {"electron_barrier_ev": 2.62, "hole_barrier_ev": 2.392, "r2scan_gap_at_one_k_point_ev": 2.099}, "mean_of_all_stacks": {"electron_barrier_ev": 2.675, "hole_barrier_ev": 2.337, "percent_with_a_gap": 100.0}, "partly_crystallised": false, "strongest_bragg_peak_of_the_cations": 0.174, "closest_pair_across_without_hydrogen": {"atoms": "Se–O", "angstrom": 2.84}, "hydrogens_on_no_anion": 0, "quench_ps": 15.6, "structure_from_learned_potential": {"lattice_angstrom": [[11.424, 0.0, 0.0], [-5.712, 9.894, 0.0], [0.0, 0.0, 26.79]], "sites_fractional": [["W", 0.1854, 0.6642, 0.0693], ["Se", 0.8507, 0.329, 0.0073], ["Se", 0.8517, 0.3294, 0.1313], ["W", 0.351, 0.9943, 0.07], ["Se", 0.0184, 0.6631, 0.0073], ["Se", 0.019, 0.6635, 0.1315], ["W", 0.1832, 0.1617, 0.0695], ["Se", 0.8516, 0.8294, 0.0076], ["Se", 0.8518, 0.8299, 0.1312], ["W", 0.352, 0.496, 0.0692], ["Se", 0.018, 0.1622, 0.0069], ["Se", 0.0181, 0.1632, 0.1319], ["W", 0.5179, 0.8286, 0.0698], ["Se", 0.1847, 0.4961, 0.0077], ["Se", 0.1833, 0.4962, 0.1305], ["W", 0.5198, 0.3306, 0.0696], ["Se", 0.186, 0.9962, 0.0075], ["Se", 0.1844, 0.9955, 0.1318], ["W", 0.685, 0.6623, 0.0696], ["Se", 0.3514, 0.3284, 0.0078], ["Se", 0.3519, 0.3278, 0.1304], ["W", 0.8518, 0.997, 0.0695], ["Se", 0.5188, 0.6621, 0.0074], ["Se", 0.518, 0.6619, 0.1316], ["W", 0.6861, 0.162, 0.0698], ["Se", 0.3526, 0.8298, 0.0076], ["Se", 0.3511, 0.8285, 0.1321], ["W", 0.8525, 0.4967, 0.0697], ["Se", 0.5187, 0.1622, 0.0083], ["Se", 0.5187, 0.1627, 0.1318], ["W", 0.0188, 0.8295, 0.0695], ["Se", 0.6861, 0.4964, 0.008], ["Se", 0.6859, 0.4966, 0.1318], ["W", 0.0169, 0.3278, 0.0692], ["Se", 0.6845, 0.9952, 0.0076], ["Se", 0.6851, 0.9955, 0.1319], ["O", 0.7839, 0.334, 0.4071], ["Si", 0.5869, 0.8336, 0.7542], ["Si", 0.3216, 0.2384, 0.4569], ["O", 0.6776, 0.4901, 0.5957], ["Si", 0.1098, 0.6893, 0.6843], ["Si", 0.8261, 0.9729, 0.6791], ["Ca", 0.6487, 0.7783, 0.5782], ["Ca", 0.0558, 0.5537, 0.4946], ["O", 0.965, 0.8047, 0.5704], ["O", 0.4857, 0.5003, 0.8324], ["Ca", 0.2521, 0.5273, 0.612], ["O", 0.2714, 0.0866, 0.6889], ["O", 0.0218, 0.2595, 0.8156], ["Si", 0.922, 0.065, 0.345], ["Ca", 0.4541, 0.8366, 0.6646], ["O", 0.8087, 0.3472, 0.5041], ["Si", 0.6613, 0.6638, 0.3745], ["O", 0.8574, 0.3718, 0.826], ["O", 0.8388, 0.1099, 0.6507], ["O", 0.231, 0.1768, 0.5069], ["O", 0.7333, 0.705, 0.3196], ["O", 0.8827, 0.6392, 0.4877], ["O", 0.2377, 0.1949, 0.8706], ["O", 0.1184, 0.701, 0.7431], ["O", 0.6417, 0.2845, 0.3132], ["O", 0.2417, 0.2467, 0.7749], ["Ca", 0.8897, 0.0126, 0.8077], ["O", 0.7572, 0.7828, 0.4161], ["Ca", 0.2548, 0.384, 0.8409], ["Ca", 0.6058, 0.9075, 0.4296], ["O", 0.292, 0.4557, 0.6864], ["O", 0.0745, 0.9915, 0.81], ["Ca", 0.5572, 0.2802, 0.3891], ["O", 0.7593, 0.005, 0.3406], ["Si", 0.1201, 0.6411, 0.3485], ["O", 0.2303, 0.691, 0.652], ["O", 0.957, 0.0342, 0.4046], ["O", 0.4548, 0.9427, 0.2762], ["Ca", 0.8786, 0.578, 0.4061], ["Ca", 0.3759, 0.0917, 0.524], ["Si", 0.366, 0.9352, 0.3244], ["O", 0.6999, 0.4754, 0.838], ["O", 0.9983, 0.5486, 0.576], ["O", 0.9282, 0.3278, 0.7371], ["O", 0.3422, 0.0653, 0.3222], ["Ca", 0.4117, 0.1791, 0.9021], ["Si", 0.2211, 0.1268, 0.8156], ["O", 0.656, 0.5216, 0.3873], ["Si", 0.453, 0.5605, 0.688], ["O", 0.5255, 0.6776, 0.3763], ["Si", 0.4454, 0.8197, 0.5287], ["O", 0.6884, 0.8267, 0.7927], ["Si", 0.3862, 0.0912, 0.6525], ["O", 0.6532, 0.3055, 0.7649], ["Si", 0.9301, 0.4458, 0.6211], ["O", 0.8207, 0.8677, 0.6381], ["Ca", 0.5598, 0.8315, 0.3089], ["O", 0.9507, 0.9018, 0.4825], ["O", 0.191, 0.5581, 0.3291], ["O", 0.0934, 0.191, 0.6287], ["O", 0.3207, 0.3767, 0.3161], ["O", 0.0014, 0.2276, 0.3406], ["O", 0.9039, 0.3212, 0.2566], ["O", 0.8543, 0.6813, 0.7342], ["O", 0.1363, 0.8243, 0.5018], ["O", 0.01, 0.3597, 0.6234], ["Si", 0.6923, 0.3299, 0.8244], ["O", 0.7672, 0.3325, 0.6276], ["Ca", 0.6626, 0.6201, 0.7744], ["Si", 0.59, 0.5017, 0.8732], ["O", 0.2554, 0.3059, 0.4219], ["O", 0.5448, 0.4981, 0.7053], ["Ca", 0.6955, 0.1282, 0.5433], ["Ca", 0.4912, 0.1724, 0.2585], ["O", 0.4884, 0.6823, 0.7299], ["Ca", 0.0303, 0.1714, 0.4812], ["O", 0.5082, 0.3847, 0.2516], ["Ca", 0.2127, 0.1561, 0.3529], ["Ca", 0.1715, 0.7817, 0.5828], ["Si", 0.8405, 0.2848, 0.4547], ["O", 0.5017, 0.26, 0.6488], ["O", 0.4836, 0.0394, 0.674], ["O", 0.0768, 0.8007, 0.66], ["O", 0.315, 0.1116, 0.4238], ["Si", 0.92, 0.8814, 0.4225], ["Si", 0.965, 0.1989, 0.611], ["O", 0.9658, 0.5905, 0.3296], ["Si", 0.9803, 0.789, 0.5117], ["Ca", 0.474, 0.0099, 0.8248], ["O", 0.6907, 0.663, 0.8891], ["Ca", 0.9827, 0.8052, 0.3045], ["O", 0.4846, 0.6424, 0.6338], ["O", 0.3071, 0.0164, 0.6007], ["O", 0.8842, 0.6712, 0.2377], ["Ca", 0.6927, 0.1559, 0.714], ["O", 0.1205, 0.6457, 0.41], ["O", 0.576, 0.2389, 0.5598], ["Si", 0.6254, 0.3343, 0.6088], ["O", 0.5282, 0.4002, 0.9182], ["O", 0.0046, 0.3496, 0.4555], ["Ca", 0.2454, 0.8805, 0.4271], ["O", 0.7629, 0.1186, 0.7916], ["O", 0.5126, 0.6158, 0.2709], ["O", 0.4371, 0.9341, 0.4938], ["Ca", 0.8031, 0.2412, 0.331], ["O", 0.0027, 0.0102, 0.3119], ["O", 0.5472, 0.7776, 0.5014], ["Ca", 0.7365, 0.4999, 0.2865], ["O", 0.3486, 0.1046, 0.8042], ["Si", 0.8955, 0.2679, 0.7937], ["Ca", 0.3074, 0.4988, 0.3832], ["O", 0.4938, 0.8973, 0.7623], ["O", 0.6751, 0.921, 0.7028], ["O", 0.9104, 0.1559, 0.5554], ["O", 0.5324, 0.8957, 0.5804], ["Ca", 0.1078, 0.2655, 0.717], ["O", 0.441, 0.9177, 0.3739], ["O", 0.7599, 0.1192, 0.4598], ["O", 0.297, 0.4305, 0.2276], ["Ca", 0.0951, 0.9972, 0.6241], ["Ca", 0.9053, 0.522, 0.7561], ["O", 0.3716, 0.9613, 0.8997], ["O", 0.1438, 0.4913, 0.882], ["O", 0.2066, 0.803, 0.3281], ["O", 0.2956, 0.6899, 0.5428], ["O", 0.4832, 0.3246, 0.469], ["Ca", 0.4364, 0.275, 0.7381], ["Ca", 0.6813, 0.4439, 0.5104], ["O", 0.9643, 0.5416, 0.6711], ["O", 0.945, 0.0172, 0.7194], ["Ca", 0.832, 0.6698, 0.6505], ["O", 0.0034, 0.8242, 0.3941], ["Ca", 0.0612, 0.8763, 0.7422], ["Ca", 0.1113, 0.3762, 0.2792], ["O", 0.6018, 0.2125, 0.8617], ["Si", 0.4174, 0.4478, 0.268], ["H", 0.6056, 0.6465, 0.2858], ["H", 0.8548, 0.7062, 0.2109], ["H", 0.3271, 0.4766, 0.1961], ["H", 0.8751, 0.3349, 0.2246], ["H", 0.2873, 0.8811, 0.9064], ["H", 0.0495, 0.4416, 0.8722], ["H", 0.7651, 0.6783, 0.9101], ["H", 0.1449, 0.5084, 0.9174]]}, "structure_after_r2scan": {"lattice_angstrom": [[11.424, 0.0, 0.0], [-5.712, 9.894, 0.0], [0.0, 0.0, 26.79]], "sites_fractional": [["W", 0.191, 0.6526, 0.0675], ["Se", 0.8569, 0.3177, 0.0053], ["Se", 0.8575, 0.3171, 0.1296], ["W", 0.3572, 0.9836, 0.0682], ["Se", 0.0238, 0.6509, 0.0051], ["Se", 0.0252, 0.6513, 0.1306], ["W", 0.1897, 0.15, 0.0682], ["Se", 0.8574, 0.8171, 0.0057], ["Se", 0.8574, 0.8184, 0.1293], ["W", 0.358, 0.4837, 0.0679], ["Se", 0.0245, 0.1504, 0.0049], ["Se", 0.0234, 0.1507, 0.1305], ["W", 0.5236, 0.8168, 0.0678], ["Se", 0.1912, 0.4843, 0.0058], ["Se", 0.1885, 0.4845, 0.1289], ["W", 0.5256, 0.3191, 0.068], ["Se", 0.1912, 0.9842, 0.0057], ["Se", 0.1902, 0.9833, 0.1306], ["W", 0.6903, 0.6495, 0.0679], ["Se", 0.3566, 0.3162, 0.0061], ["Se", 0.3577, 0.316, 0.13], ["W", 0.8574, 0.9852, 0.0676], ["Se", 0.524, 0.6497, 0.0053], ["Se", 0.5243, 0.6507, 0.1303], ["W", 0.6908, 0.1504, 0.0678], ["Se", 0.3581, 0.8185, 0.0053], ["Se", 0.3574, 0.817, 0.1305], ["W", 0.8583, 0.4852, 0.0682], ["Se", 0.5241, 0.1511, 0.0062], ["Se", 0.5247, 0.1515, 0.1305], ["W", 0.0246, 0.8169, 0.068], ["Se", 0.6921, 0.4843, 0.0054], ["Se", 0.6918, 0.4845, 0.1309], ["W", 0.0232, 0.3159, 0.0674], ["Se", 0.6901, 0.9838, 0.0051], ["Se", 0.6904, 0.9837, 0.1302], ["O", 0.7807, 0.3325, 0.4063], ["Si", 0.5853, 0.8386, 0.755], ["Si", 0.3105, 0.2308, 0.4576], ["O", 0.6751, 0.4953, 0.5954], ["Si", 0.1099, 0.6951, 0.6851], ["Si", 0.8239, 0.9779, 0.6797], ["Ca", 0.6482, 0.7757, 0.5781], ["Ca", 0.0469, 0.5525, 0.4949], ["O", 0.9612, 0.8084, 0.5709], ["O", 0.4854, 0.5022, 0.8324], ["Ca", 0.2521, 0.5309, 0.6124], ["O", 0.2714, 0.0898, 0.6902], ["O", 0.0222, 0.2645, 0.8128], ["Si", 0.9193, 0.064, 0.3437], ["Ca", 0.4554, 0.8408, 0.6643], ["O", 0.8066, 0.3529, 0.5028], ["Si", 0.6567, 0.6569, 0.3795], ["O", 0.8599, 0.3781, 0.8258], ["O", 0.8369, 0.115, 0.6512], ["O", 0.2197, 0.1729, 0.5076], ["O", 0.7361, 0.6807, 0.3264], ["O", 0.8782, 0.6423, 0.4878], ["O", 0.2334, 0.2017, 0.8718], ["O", 0.1167, 0.7063, 0.744], ["O", 0.6377, 0.2821, 0.3145], ["O", 0.2425, 0.2524, 0.7758], ["Ca", 0.8892, 0.0178, 0.8078], ["O", 0.7539, 0.7882, 0.417], ["Ca", 0.2534, 0.3916, 0.8412], ["Ca", 0.6027, 0.908, 0.4307], ["O", 0.2911, 0.4604, 0.687], ["O", 0.0749, 0.9975, 0.8103], ["Ca", 0.5534, 0.2817, 0.3903], ["O", 0.7564, 0.0031, 0.3394], ["Si", 0.1178, 0.6412, 0.3493], ["O", 0.2296, 0.6952, 0.6528], ["O", 0.9554, 0.0365, 0.4034], ["O", 0.4511, 0.9403, 0.2778], ["Ca", 0.8729, 0.5798, 0.4054], ["Ca", 0.378, 0.098, 0.5247], ["Si", 0.363, 0.9347, 0.326], ["O", 0.7025, 0.4821, 0.8391], ["O", 0.9962, 0.553, 0.5766], ["O", 0.9242, 0.333, 0.7359], ["O", 0.3403, 0.0654, 0.3232], ["Ca", 0.4103, 0.1839, 0.8996], ["Si", 0.22, 0.1334, 0.817], ["O", 0.6443, 0.5186, 0.4021], ["Si", 0.4524, 0.5641, 0.6885], ["O", 0.5234, 0.6749, 0.3763], ["Si", 0.4465, 0.8234, 0.5302], ["O", 0.6872, 0.8324, 0.7937], ["Si", 0.3857, 0.0956, 0.6531], ["O", 0.6531, 0.3111, 0.766], ["Si", 0.9295, 0.4513, 0.6222], ["O", 0.8181, 0.8719, 0.6389], ["Ca", 0.5532, 0.8266, 0.3096], ["O", 0.9496, 0.9053, 0.4824], ["O", 0.1915, 0.5609, 0.3297], ["O", 0.0917, 0.195, 0.6302], ["O", 0.324, 0.378, 0.3162], ["O", 0.9987, 0.2267, 0.3375], ["O", 0.9019, 0.3479, 0.2591], ["O", 0.8531, 0.6879, 0.734], ["O", 0.1313, 0.8223, 0.5026], ["O", 0.0095, 0.3652, 0.6246], ["Si", 0.6947, 0.3365, 0.8252], ["O", 0.7663, 0.3387, 0.6287], ["Ca", 0.661, 0.6264, 0.7742], ["Si", 0.5902, 0.5064, 0.8735], ["O", 0.2521, 0.3045, 0.422], ["O", 0.5429, 0.5004, 0.706], ["Ca", 0.6954, 0.1318, 0.5444], ["Ca", 0.4867, 0.1694, 0.2601], ["O", 0.4906, 0.6872, 0.7301], ["Ca", 0.0217, 0.1694, 0.4814], ["O", 0.5088, 0.382, 0.2503], ["Ca", 0.2083, 0.1538, 0.3527], ["Ca", 0.1709, 0.7851, 0.583], ["Si", 0.8377, 0.2862, 0.4545], ["O", 0.5002, 0.2646, 0.649], ["O", 0.484, 0.0438, 0.6735], ["O", 0.0771, 0.8061, 0.6602], ["O", 0.3008, 0.1042, 0.4237], ["Si", 0.9174, 0.8838, 0.4225], ["Si", 0.9645, 0.2046, 0.6121], ["O", 0.9644, 0.5906, 0.3294], ["Si", 0.9766, 0.7911, 0.5122], ["Ca", 0.4791, 0.0171, 0.8256], ["O", 0.6879, 0.668, 0.8896], ["Ca", 0.9776, 0.8021, 0.3054], ["O", 0.4842, 0.6454, 0.6342], ["O", 0.3061, 0.0215, 0.6012], ["O", 0.8845, 0.679, 0.2357], ["Ca", 0.6934, 0.1634, 0.7129], ["O", 0.1148, 0.6443, 0.4107], ["O", 0.5773, 0.2437, 0.5604], ["Si", 0.6246, 0.34, 0.6091], ["O", 0.528, 0.404, 0.9185], ["O", 0.0016, 0.3503, 0.4554], ["Ca", 0.2413, 0.8785, 0.4287], ["O", 0.7611, 0.1245, 0.7913], ["O", 0.5227, 0.6159, 0.2721], ["O", 0.4364, 0.937, 0.4952], ["Ca", 0.7991, 0.2383, 0.3316], ["O", 0.9989, 0.0073, 0.311], ["O", 0.5458, 0.7788, 0.5022], ["Ca", 0.7542, 0.491, 0.28], ["O", 0.3508, 0.1141, 0.8083], ["Si", 0.8946, 0.273, 0.7924], ["Ca", 0.3042, 0.497, 0.3838], ["O", 0.4889, 0.8986, 0.7632], ["O", 0.6739, 0.9276, 0.704], ["O", 0.9109, 0.163, 0.5563], ["O", 0.5371, 0.9007, 0.581], ["Ca", 0.1076, 0.2711, 0.7183], ["O", 0.4376, 0.9164, 0.3755], ["O", 0.7587, 0.1207, 0.4608], ["O", 0.3025, 0.4376, 0.2286], ["Ca", 0.0954, 0.0026, 0.6235], ["Ca", 0.9029, 0.5287, 0.7563], ["O", 0.3769, 0.9678, 0.9011], ["O", 0.1334, 0.4972, 0.8783], ["O", 0.2036, 0.8037, 0.3298], ["O", 0.2974, 0.6949, 0.5451], ["O", 0.4713, 0.3087, 0.4718], ["Ca", 0.436, 0.2802, 0.7393], ["Ca", 0.6743, 0.4478, 0.5084], ["O", 0.9634, 0.5481, 0.6717], ["O", 0.9432, 0.0226, 0.72], ["Ca", 0.833, 0.6751, 0.6503], ["O", 0.9991, 0.8238, 0.3945], ["Ca", 0.0615, 0.8833, 0.7421], ["Ca", 0.1097, 0.3827, 0.2784], ["O", 0.6061, 0.2194, 0.863], ["Si", 0.4219, 0.4482, 0.2683], ["H", 0.6124, 0.6396, 0.2879], ["H", 0.8547, 0.7146, 0.2093], ["H", 0.3356, 0.4887, 0.1982], ["H", 0.8803, 0.3414, 0.224], ["H", 0.2925, 0.8861, 0.9063], ["H", 0.0399, 0.4503, 0.8671], ["H", 0.7648, 0.6855, 0.9096], ["H", 0.1337, 0.534, 0.9107]]}, "definitions": "The barrier for holes is the channel's valence edge less the insulator's, and that for electrons is the insulator's conduction edge less the channel's. By our own rule, the glass's valence edge passes over one filled level for every 20 anions, which in oxides usually puts it 0.2 to 0.7 eV under the highest, and with nitrogen can put it further. Its conduction edge passes over up to as many empty levels that are spread over fewer than ten atoms.", "run_times": ["r²SCAN and HSE06 on the channel in our DFT code, 2 runs (3 to 12 atoms): 24 to 45 s each on 16 vCPUs (AMD EPYC, Intel Xeon).", "melt, quench and vibrations of the glass with PET-MAD, 6 runs (113 atoms): 1,828 to 2,548 s each on 4 vCPUs (AMD EPYC).", "r²SCAN relaxation of the glass in our DFT code, 6 runs (113 atoms): 233 to 663 s each on 16 vCPUs (AMD EPYC, Intel Xeon).", "levels of the glass in our DFT code, once with HSE06 and twice with dielectric-dependent PBE0, 6 runs (113 atoms): 206 to 513 s each on 16 vCPUs (AMD EPYC, Intel Xeon).", "melt and quench of the film with PET-MAD, 16 runs (144 atoms): 1,176 to 3,022 s each on 4 vCPUs (AMD EPYC, Intel Xeon).", "relaxation of the sheet on the film with PET-MAD and D3, 16 runs (180 atoms): 320 to 656 s each on 4 vCPUs (AMD EPYC, Intel Xeon).", "r²SCAN+rVV10 relaxation of the stack in our DFT code, 16 runs (180 atoms): 82 to 363 s each on 16 vCPUs (AMD EPYC, Intel Xeon)."]}